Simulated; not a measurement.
{"formula": "Au2In2SeS3", "space_group": "C2", "property": "spin–orbit splittings at the band edges", "method": {"name": "r²SCAN with spin–orbit coupling", "program": "dft", "known_error": "In our tests on 11 semiconductors with no atom heavier than tellurium, r²SCAN's split-off energies were typically 5% under the measured ones (in Carrier and Wei, arXiv:cond-mat/0403409), while its gaps are usually too narrow, and its spin splittings have had only one test against measurement (Sakano et al., arXiv:1205.3005)."}, "notes": ["The bands, and so the gap, were made self-consistent with spin–orbit coupling, with no atom moved.", "Coordinates of k are in the reciprocal axes of the conventional cell.", "The remaining notes are on the crystal's structure and ground state.", "The gap in r²SCAN+rVV10 is typically 20 to 30% too narrow, by our tests."], "caution": "The crystal's structure or ground state is in some doubt; see the notes after the results.", "structure": {"cell": {"a": 12.484, "b": 5.946, "c": 5.849, "beta": 114.72}, "sites": [["Au", "4c", 0.1312, 0, 0.9059], ["In", "4c", 0.1256, 0.3712, 0.3599], ["Se", "2a", 0, 0.6356, 0], ["S", "2b", 0, 0.1223, 0.5], ["S", "4c", 0.2278, 0.6382, 0.7169]], "relaxed_in": "r²SCAN+rVV10", "starting_structure": "a calculated one from the Open Quantum Materials Database"}, "values": {"r²SCAN_gap_without_the_coupling_eV": 1.18, "r²SCAN_gap_with_the_coupling_eV": 1.09, "valence_top_at": "near k = (0.15, 0.38, −0.33)", "conduction_bottom_at": "near k = (0.02, 0, 0)", "valence_spin_splitting_meV": 110, "conduction_spin_splitting_meV": 13, "conduction_spin_splitting_coefficient_α_eV_Å": 0.7}, "ground_state": {"method": "r²SCAN+rVV10", "program": "dft", "energy_above_hull_meV_per_atom": 128, "magnetic_order": "none"}, "notes_on_the_results": {"notes": ["Without the coupling, neither edge is a threefold level that lies clear of the other bands, so no split-off energy is given.", "Spins at the valence edge: the band's two branches lie 107 meV apart. The edge is a valley away from the k-points at which time reversal makes them meet, so it has no linear coefficient. Of such points the band comes nearest to the edge at the zone-boundary point k = (0.5, 0.5, −0.5), 55 meV lower, near which its branches part by 2αk, with α of 0.45 eV Å roughly along [1 0 −3], 0.21 roughly along [2 3 3], and 0.10 at right angles to both.", "Spins at the conduction edge: the band's two branches lie 13 meV apart. The edge lies 0.012 Å⁻¹ from Γ, where time reversal makes them meet, and 4.2 meV lower than the band there. Near Γ they part by 2αk, with a linear coefficient α of 0.70 eV Å roughly along [1 0 2] and 0.16 across it. The spins keep mostly to one axis, along [3 0 −2]. Their component along it makes up 92% of their squared length, with each direction of k weighted by its splitting squared. Rashba's pattern makes up 26% of the spins' squared length, with the same weights.", "The remaining notes are on the crystal's structure and ground state.", "The crystal's relaxation moved far from the starting structure.", "Started from a learned potential's guess instead, DFT relaxes the crystal into another form, with space group C2 and 24.43 Å³ per atom, which is 34 meV per atom lower, and which the energy above the hull doesn't count."]}, "run_times": {"this_property": ["r²SCAN single point, 2 runs (8 atoms): 10 s (48 k-points) and 22 s (200 k-points) on 4 vCPUs (AMD EPYC).", "r²SCAN single point with band energies, 3 runs (8 atoms, 48 k-points): from 16 s (bands at 27 k-points) to 32 s (bands at 104 k-points) on 4 vCPUs (AMD EPYC), summing to 69 s.", "r²SCAN+SOC single point with band energies (8 atoms, 48 k-points, with a search for the band edges over many further k-points): 32 s on 16 vCPUs (AMD EPYC).", "Together these used 15 vCPU-minutes."]}}